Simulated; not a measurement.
{"formula": "ICl3", "space_group": "P2_1/c", "property": "doping limits", "method": {"name": "r²SCAN+rVV10 supercells of the charged native defects, at one k-point, corrected for their size, and set against HSE06's band edges", "program": "VASP 6.6.1, with our DFT code for the band edges and the permittivity, and pydefect 0.10.1 for the correction", "known_error": "Where two crystals' limits differed by 0.75 eV or more, the one with the lower value had reached the higher measured carrier density in 26 of 26 p-type pairs, mostly against three oxides, and 36 of 47 n-type ones, and in wide gaps the limits can be too hopeful by 0.7 eV or more."}, "notes": ["The limits are from vacancies of I and Cl; interstitial I and Cl; the antisites Cl on I and I on Cl. Net charges are in brackets, with any spin. With its electrons paired, each is taken at its usual charges, or, if it has none, at growing charges of both signs, up to one that is too great for it, and beyond 4 only as far as its ions' full charges lead. Unpaired electrons are tried where one of those states has a level for them. A listed state needn't be the defect's stable one anywhere in the gap, and at a high charge may include carriers that the host traps beside it. The supercell has 48 atoms, and its images lie 10.5 Å apart. There, at one mean-value k-point, away from Γ, VASP relaxed 50 defect structures with PBEsol, and then, with r²SCAN+rVV10, each defect's best at each charge that it held. A relaxation stops, often at its first step in the second functional, once it is predicted to gain under 4 meV more in the first or 8 meV in the second, and that gain is counted. One that runs out of steps may have up to 50 meV left. The size correction (after Kumagai and Oba) uses a static permittivity of 4.5 to 11.6 by axis.", "The remaining notes are on the crystal's structure and ground state.", "The gap of a halide in r²SCAN+rVV10 is typically 25 to 35% too narrow, by our tests."], "caution": "Some of these results are doubtful; see the notes after them.", "structure": {"cell": {"a": 5.685, "b": 12.338, "c": 7.247, "beta": 108.73}, "sites": [["I", "4e", 0.0509, 0.1597, 0.0186], ["Cl", "4e", 0.2517, 0.7474, 0.3042], ["Cl", "4e", 0.2936, 0.0775, 0.3212], ["Cl", "4e", 0.2935, 0.0869, 0.8313]], "relaxed_in": "r²SCAN+rVV10", "starting_structure": "a guess, made by putting other elements into another crystal's structure, and relaxing or resizing it with learned potentials"}, "values": {"host_band_gap_eV": 2.89, "p_type_limit_above_valence_band_eV": 0.1, "n_type_limit_below_conduction_band_eV": null, "growth_for_these_limits": "the best for each doping", "are_only_lower_bounds": true}, "ground_state": {"method": "r²SCAN+rVV10", "program": "our DFT code", "energy_above_hull_meV_per_atom": 0, "magnetic_order": "none"}, "notes_on_the_results": {"notes": ["A limit is the Fermi level at which the first of these native defects costs nothing, and says nothing of whether a dopant dissolves or is shallow. The growth may be as rich in Cl and I as the element is at 0 K, and isn't limited by the hot gas.", "Aligned by the mean electrostatic potential, HSE06's valence-band top lies 0.50 eV below r²SCAN+rVV10's, and its conduction-band bottom 0.27 eV above r²SCAN+rVV10's, whose gap is 2.12 eV with the supercell's settings. These values leave out spin–orbit coupling, which narrows the ground state's gap by 0.02 eV. The chemical potentials are bounded by the crystal's competing phases, calculated in our DFT code with r²SCAN+rVV10 at 0 K. Any lower form of its own formula is ignored.", "p-type limit: 0.10 eV, counted from the valence-band top into the gap. With the Fermi level there, interstitial I (3+) costs nothing. This is in the growth that favours p-type doping most, with chemical potentials, counted from the elements at 0 K, of −1.42 eV for I and 0.00 eV for Cl, in equilibrium with Cl₂.", "In that growth, with the Fermi level at the valence-band top, the formation energies, in the order in which the donors would pin it, are −0.30 eV for interstitial I (3+), 0.11 eV for interstitial Cl (+), 0.32 eV for interstitial I (2+, spin 1/2), 0.38 eV for the Cl vacancy (+) and 2.12 eV for I on Cl (+, spin 1/2). Interstitial I (3+) has 4 Cl at 2.55 Å.", "n-type limit: not settled, since the whole cell rearranged around I on Cl (2−) and I on Cl (4−), which might pin first. The structures that did settle put it at 0.58 eV or more, counted from the conduction-band bottom into the gap. With the Fermi level at that value, the Cl vacancy (−) and Cl on I (2−) cost nothing. This is with chemical potentials, counted from the elements at 0 K, of −0.40 eV for I and −0.34 eV for Cl.", "In that growth, with the Fermi level at the conduction-band bottom, the formation energies, in the order in which the acceptors would pin it, are −0.58 eV for the Cl vacancy (−), −1.17 eV for Cl on I (2−), −1.38 eV for the I vacancy (3−), −1.16 eV for Cl on I (3−, spin 1/2), −1.29 eV for Cl on I (4−), −0.55 eV for the I vacancy (2−, spin 1/2), 0.19 eV for Cl on I (−, spin 1/2) and 0.48 eV for interstitial Cl (−). For a lower form of interstitial Cl (−) there is only a rough estimate from PBEsol, by which it would pin the Fermi level later. Around the Cl vacancy (−), its nearest I (at first 2.40 Å away) moves about 0.4 Å inwards.", "HSE06 often falls short in a gap this wide. DD-RSH-CAM, a hybrid whose exact exchange follows the crystal's screening in r²SCAN, puts the band edges 3.9 eV apart, by our DFT code and without spin–orbit coupling. With its edges in place of HSE06's, the same defects would give a p-type limit of 0.74 eV. In our tests on four oxides and nitrides, published n-type limits lay within about 0.2 eV of DD-RSH-CAM's, and three p-type ones between the two hybrids'.", "Cl on I (2+), Cl on I (+) and I on Cl (2+) are left out, since each doesn't hold that charge here, and takes electrons from the valence band or from distant atoms. I on Cl (−) is left out, since it doesn't hold that charge here, and gives electrons to the conduction band or to distant atoms. Whether a defect holds a charge was tested only in PBEsol or r²SCAN, so a state that is left out might be held with the Fermi level between r²SCAN's band edge and HSE06's. The p-type limit lies beyond r²SCAN's own band edge, so such a state could pin the Fermi level sooner. A hole or an electron in a wide orbital that is made of a band's own states is taken to move with that band's edge from r²SCAN to HSE06. The formation energies above include that change, which is 0.50 eV for I on Cl (+, spin 1/2).", "A self-trapped hole in the perfect crystal, which isn't counted here, costs nothing with the Fermi level perhaps 0.30 eV above the valence-band top, so by this method it pins the Fermi level there first."]}, "run_times": {"this_property": ["Our DFT code, r²SCAN single point (16 atoms, 24 k-points): 18 s on 4 vCPUs (Intel Xeon).", "Our DFT code, r²SCAN single point (16 atoms, 90 k-points): 13 s on 16 vCPUs (Intel Xeon).", "Our DFT code, r²SCAN single point with band energies, 4 runs (16 atoms, 24 k-points): from 7 s (bands at 42 k-points) to 12 s (bands at 72 k-points) on 16 vCPUs (Intel Xeon), summing to 37 s.", "Our DFT code, r²SCAN single point with band energies, 3 runs (16 atoms): from 28 s to 29 s (both of those: 24 k-points, bands at 15 k-points) on 4 vCPUs (Intel Xeon), summing to 85 s.", "Our DFT code, HSE06 single point with band energies (16 atoms, 24 k-points, bands at 4 k-points): 95 s on 32 vCPUs (Intel Xeon).", "Our DFT code, r²SCAN DFPT Γ-point phonons, permittivity and Born charges with their ground state (16 atoms, 40 k-points, further k-points of its own for the field's response): 80 s on 16 vCPUs (Intel Xeon).", "pydefect, finite-size charge corrections, 64 runs: 2 to 3 s each on 4 vCPUs (AMD EPYC), summing to 2.3 min.", "Our DFT code, r²SCAN DFPT permittivity and Born charges with their ground state (16 atoms, 40 k-points, further k-points of its own for the field's response): 2.0 min on 16 vCPUs (Intel Xeon).", "Our DFT code, RPA@r²SCAN dielectric matrix at one q-point with its ground state (16 atoms, 2 k-points, 2,008 empty bands, 150 eV screening cutoff): 2.5 min on 16 vCPUs (Intel Xeon).", "Our DFT code, DD-RSH-CAM single point (16 atoms, 24 k-points): 48 s on 32 vCPUs (AMD EPYC).", "Our DFT code, DD-RSH-CAM's screened stand-in single point with band energies (16 atoms, 24 k-points, bands at 4 k-points): 97 s on 32 vCPUs (Intel Xeon).", "Its runs, timed or not, include those on the perfect crystal, and any on an element, but not those behind its hull of competing phases."]}}